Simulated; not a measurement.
{"formula": "C16H12FIO3S", "space_group": "P-1", "property": "electric field gradients and quadrupole couplings", "method": {"name": "r²SCAN+rVV10", "program": "dft", "known_error": "In our tests on 74 crystals, 83 quadrupole couplings of various elements lay typically 10% from the measured ones, and within 25% four times in five, though small ones can be far off."}, "notes": ["The gradients are for atoms at rest. Vzz is the tensor's principal value of largest size. A coupling is the size of eQVzz/h, for the isotope's tabulated quadrupole moment Q (Stone, IAEA, INDC(NDS)-0833, 2021). A site's number counts its element's sites in the structure's order.", "Spin–orbit coupling is left out, which can move the gradients at and beside I. In our tests it moved some heavy elements' by next to nothing, and Bi's in Bi₂Se₃ by over half.", "Our tests had no ²H. Where water or a CH₃, NH₃ or NH₄ group turns, a measured coupling is an average, and can be far smaller.", "The remaining notes are on the crystal's structure and ground state.", "In a crystal of molecules, the gap in r²SCAN+rVV10 was typically 35 to 45% narrower than by G₀W₀ in our tests."], "caution": "Some of these results are doubtful; see the notes after them.", "values": {"sites": {"C1": {"Vzz_1e21_V_per_m2": 1.25, "asymmetry": 0.31}, "C2": {"Vzz_1e21_V_per_m2": -3.76, "asymmetry": 0.21}, "C3": {"Vzz_1e21_V_per_m2": 1.24, "asymmetry": 0.18}, "C4": {"Vzz_1e21_V_per_m2": -3.38, "asymmetry": 0.9}, "C5": {"Vzz_1e21_V_per_m2": 1.87, "asymmetry": 0.72}, "C6": {"Vzz_1e21_V_per_m2": 0.99, "asymmetry": 0.42}, "C7": {"Vzz_1e21_V_per_m2": 2.51, "asymmetry": 0.18}, "C8": {"Vzz_1e21_V_per_m2": 1.9, "asymmetry": 0.33}, "C9": {"Vzz_1e21_V_per_m2": 3.23, "asymmetry": 0.21}, "C10": {"Vzz_1e21_V_per_m2": -1.92, "asymmetry": 0.1}, "C11": {"Vzz_1e21_V_per_m2": 1.99, "asymmetry": 0.24}, "C12": {"Vzz_1e21_V_per_m2": -3.0, "asymmetry": 0.74}, "C13": {"Vzz_1e21_V_per_m2": 2.55, "asymmetry": 0.23}, "C14": {"Vzz_1e21_V_per_m2": -4.58, "asymmetry": 0.63}, "C15": {"Vzz_1e21_V_per_m2": 2.45, "asymmetry": 0.16}, "C16": {"Vzz_1e21_V_per_m2": 2.95, "asymmetry": 0.11}, "H1": {"Vzz_1e21_V_per_m2": 2.87, "asymmetry": 0.04, "isotope": "2H", "quadrupole_coupling_size_MHz": 0.198, "highest_NQR_line_MHz": 0.151}, "H2": {"Vzz_1e21_V_per_m2": 2.77, "asymmetry": 0.04, "isotope": "2H", "quadrupole_coupling_size_MHz": 0.192, "highest_NQR_line_MHz": 0.146}, "H3": {"Vzz_1e21_V_per_m2": 2.77, "asymmetry": 0.04, "isotope": "2H", "quadrupole_coupling_size_MHz": 0.191, "highest_NQR_line_MHz": 0.145}, "H4": {"Vzz_1e21_V_per_m2": 2.78, "asymmetry": 0.03, "isotope": "2H", "quadrupole_coupling_size_MHz": 0.192, "highest_NQR_line_MHz": 0.145}, "H5": {"Vzz_1e21_V_per_m2": 2.91, "asymmetry": 0.04, "isotope": "2H", "quadrupole_coupling_size_MHz": 0.201, "highest_NQR_line_MHz": 0.153}, "H6": {"Vzz_1e21_V_per_m2": 2.84, "asymmetry": 0.04, "isotope": "2H", "quadrupole_coupling_size_MHz": 0.196, "highest_NQR_line_MHz": 0.149}, "H7": {"Vzz_1e21_V_per_m2": 2.78, "asymmetry": 0.08, "isotope": "2H", "quadrupole_coupling_size_MHz": 0.192, "highest_NQR_line_MHz": 0.148}, "H8": {"Vzz_1e21_V_per_m2": 2.75, "asymmetry": 0.03, "isotope": "2H", "quadrupole_coupling_size_MHz": 0.19, "highest_NQR_line_MHz": 0.144}, "H9": {"Vzz_1e21_V_per_m2": 2.9, "asymmetry": 0.07, "isotope": "2H", "quadrupole_coupling_size_MHz": 0.201, "highest_NQR_line_MHz": 0.154}, "H10": {"Vzz_1e21_V_per_m2": 2.87, "asymmetry": 0.09, "isotope": "2H", "quadrupole_coupling_size_MHz": 0.198, "highest_NQR_line_MHz": 0.153}, "H11": {"Vzz_1e21_V_per_m2": 2.85, "asymmetry": 0.06, "isotope": "2H", "quadrupole_coupling_size_MHz": 0.197, "highest_NQR_line_MHz": 0.151}, "H12": {"Vzz_1e21_V_per_m2": 2.84, "asymmetry": 0.06, "isotope": "2H", "quadrupole_coupling_size_MHz": 0.196, "highest_NQR_line_MHz": 0.15}, "O1": {"Vzz_1e21_V_per_m2": 11.9, "asymmetry": 0.23, "isotope": "17O", "quadrupole_coupling_size_MHz": 7.34, "highest_NQR_line_MHz": 2.18}, "O2": {"Vzz_1e21_V_per_m2": 14.1, "asymmetry": 0.26, "isotope": "17O", "quadrupole_coupling_size_MHz": 8.72, "highest_NQR_line_MHz": 2.58}, "O3": {"Vzz_1e21_V_per_m2": 11.9, "asymmetry": 0.26, "isotope": "17O", "quadrupole_coupling_size_MHz": 7.34, "highest_NQR_line_MHz": 2.17}, "S": {"Vzz_1e21_V_per_m2": 1.27, "asymmetry": 0.29, "isotope": "33S", "quadrupole_coupling_size_MHz": 2.14, "highest_NQR_line_MHz": 1.08}, "I": {"Vzz_1e21_V_per_m2": 106, "asymmetry": 0.03, "Vzz_axis": "towards a neighbouring C", "isotope": "127I", "quadrupole_coupling_size_MHz": 1762, "highest_NQR_line_MHz": 529}, "F": {"Vzz_1e21_V_per_m2": 27.2, "asymmetry": 0.21}}}, "structure": {"cell": {"a": 7.34, "b": 10.11, "c": 10.274, "alpha": 80.76, "beta": 77.36, "gamma": 83.62}, "sites": [["C", "2i", 0.0125, 0.168, 0.0385], ["C", "2i", 0.0543, 0.8736, 0.8165], ["C", "2i", 0.1079, 0.8058, 0.7072], ["C", "2i", 0.1591, 0.0235, 0.6433], ["C", "2i", 0.1799, 0.9014, 0.5925], ["C", "2i", 0.1892, 0.2704, 0.6331], ["C", "2i", 0.2119, 0.1452, 0.5695], ["C", "2i", 0.2612, 0.8971, 0.4567], ["C", "2i", 0.2711, 0.477, 0.8845], ["C", "2i", 0.2863, 0.5482, 0.7556], ["C", "2i", 0.293, 0.1393, 0.4344], ["C", "2i", 0.3173, 0.0177, 0.3819], ["C", "2i", 0.3888, 0.53, 0.3025], ["C", "2i", 0.4087, 0.6024, 0.1742], ["C", "2i", 0.4251, 0.3993, 0.9205], ["C", "2i", 0.4555, 0.5458, 0.6622], ["H", "2i", 0.0219, 0.276, 0.0167], ["H", "2i", 0.0519, 0.2812, 0.6997], ["H", "2i", 0.0843, 0.8603, 0.0173], ["H", "2i", 0.15, 0.118, 0.0025], ["H", "2i", 0.1403, 0.4808, 0.957], ["H", "2i", 0.2031, 0.3592, 0.5575], ["H", "2i", 0.2548, 0.5346, 0.3721], ["H", "2i", 0.2943, 0.267, 0.6949], ["H", "2i", 0.2788, 0.8046, 0.4134], ["H", "2i", 0.3372, 0.2306, 0.3696], ["H", "2i", 0.4163, 0.3418, 0.0199], ["H", "2i", 0.4645, 0.6017, 0.5619], ["O", "2i", 0.0749, 0.404, 0.1905], ["O", "2i", 0.0809, 0.0062, 0.7783], ["O", "2i", 0.0928, 0.6205, 0.5688], ["S", "2i", 0.0852, 0.6369, 0.707], ["I", "2i", 0.4528, 0.0195, 0.1784], ["F", "2i", 0.2592, 0.6774, 0.1398]], "relaxed_in": "r²SCAN+rVV10", "starting_structure": "a measured one from the Crystallography Open Database"}, "ground_state": {"method": "r²SCAN+rVV10", "program": "dft", "energy_above_hull_meV_per_atom": 250, "magnetic_order": "none"}, "notes_on_the_results": {"notes": ["By Löwdin's projections, I's p orbital along the axis of Vzz holds 1.13 electrons, and the two across it 1.95 each on average. These counts move charge from anions to cations, so they compare only between sites with like neighbours, and to about 0.03 electron. In our tests such counts followed large changes of a gradient, but not always those of about 10%.", "Where the asymmetry is near 1, Vzz's sign and axis say little."]}, "run_times": {"this_property": ["r²SCAN+rVV10 single point with electric field gradients (68 atoms, 60 k-points): 19 s on 16 vCPUs (AMD EPYC).", "r²SCAN+rVV10 single point (68 atoms, 60 k-points): 32 s on 16 vCPUs (AMD EPYC).", "Together these used 14 vCPU-minutes."]}}